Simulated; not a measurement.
{"formula": "U2Rh3Si5", "space_group": "Ibam", "property": "electric field gradients and quadrupole couplings", "method": {"name": "r²SCAN", "program": "dft", "known_error": "In our tests on 74 crystals, none a known magnet or with a U, 83 quadrupole couplings lay typically 10% from the measured ones, but small ones can be far off, and in four salts with nearly degenerate d orbitals Fe's Mössbauer splittings were mostly 1.6 to 3 times too large."}, "notes": ["The gradients are for atoms at rest. Vzz is the tensor's principal value of largest size. A site's number counts its element's sites in the structure's order.", "Spin–orbit coupling is left out, which can move the gradients at and beside U. In our tests it moved some heavy elements' by next to nothing, and Bi's in Bi₂Se₃ by over half.", "The gradients are those of the magnetic state, whose order, uneven filling of the orbitals or slight distortion can give a site a gradient or an asymmetry that the structure's symmetry forbids. Where it makes a site's atoms differ, the largest is given.", "The remaining notes are on the crystal's structure and ground state.", "A partly filled 5f shell has several states in r²SCAN, and a calculation can end in one that is up to 0.1 eV per atom above the lowest, with another gap and another ranking of the magnetic orders. In our tests, r²SCAN's volumes for metals with moments on uranium ran from 4% too small to 7% too large.", "DFT can miss strong correlation in the 5f bands of uranium, so the real states at the Fermi level may be quite different.", "r²SCAN can give a metal moments that are too large, or that the real one lacks, and can choose the wrong order."], "caution": "Some of these results are doubtful; see the notes after them.", "structure": {"cell": {"a": 9.854, "b": 11.637, "c": 5.783}, "sites": [["U", "8j", 0.2286, 0.3678, 0], ["Rh", "4a", 0, 0, 0.25], ["Rh", "8j", 0.1069, 0.6415, 0], ["Si", "4b", 0.5, 0, 0.25], ["Si", "8g", 0, 0.2189, 0.25], ["Si", "8j", 0.1572, 0.1041, 0]], "relaxed_in": "r²SCAN", "starting_structure": "a calculated one from the Materials Project"}, "values": {"sites": {"U": {"Vzz_1e21_V_per_m2": null}, "Rh1": {"Vzz_1e21_V_per_m2": -5.62, "asymmetry": 0.22, "Vzz_axis": "along a"}, "Rh2": {"Vzz_1e21_V_per_m2": 3.35, "asymmetry": 0.75, "Vzz_axis": "along c"}, "Si1": {"Vzz_1e21_V_per_m2": 2.17, "asymmetry": 0.1}, "Si2": {"Vzz_1e21_V_per_m2": 2.79, "asymmetry": 0.55}, "Si3": {"Vzz_1e21_V_per_m2": -3.19, "asymmetry": 0.34}}}, "ground_state": {"method": "r²SCAN", "program": "dft", "energy_above_hull_meV_per_atom": 0, "magnetic_order": "antiferromagnetic"}, "notes_on_the_results": {"notes": ["In 10²¹ V/m², Vzz comes out as +4.25 (asymmetry 0.97) at U. That isn't given as a value, since the f shell may be partly filled, and this calculation can't be relied on for which of its orbitals are filled.", "By Löwdin's projections, Rh1's d orbitals hold 8.34 electrons, and dxy + dx²−y² − (dxz + dyz)/2 − dz² is −0.05, with z along the axis of Vzz; Rh2's d orbitals hold 8.34 electrons, and dxy + dx²−y² − (dxz + dyz)/2 − dz² is +0.01, with z along the axis of Vzz. These counts move charge from anions to cations, so they compare only between sites with like neighbours, and to about 0.03 electron. A positive imbalance makes Vzz more positive, but uneven p orbitals, which aren't counted, often outweigh it.", "At Si1, Si2 and Si3, a coarser mesh of k-points may change the gradient by up to a quarter, or by 0.04 × 10²¹ V/m² where it is small.", "Where the asymmetry is near 1, Vzz's sign and axis say little.", "The remaining notes are on the crystal's structure and ground state.", "The crystal's relaxation began in space group C2/c with 20 atoms in the primitive cell, and ended within 0.03 Å of the higher symmetry of space group Ibam.", "The ground state's moments on uranium are the spins alone, without the orbital moments that spin–orbit coupling brings. The real moments on uranium, and their order, may be quite different, and in many such metals they vanish."]}, "run_times": {"this_property": ["r²SCAN single point with electric field gradients, 2 runs (20 atoms, spin-polarised): 9.2 min (576 k-points) and 11 min (288 k-points) on 16 vCPUs (AMD EPYC).", "r²SCAN single point (20 atoms, 288 k-points, spin-polarised): 9.8 min on 16 vCPUs (AMD EPYC).", "Together these used 8.0 vCPU-hours."]}}